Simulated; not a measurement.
{"formula": "Rb5NbS4Cl2", "space_group": "Amm2", "property": "orbital make-up of the electronic states", "method": {"name": "r²SCAN+rVV10, with Löwdin's projections of the states", "program": "our DFT code", "known_error": "In our tests on 61 crystals, our DFT code and VASP agreed within 0.05 eV on a centre and 1 point on a share nine times in ten, but another choice of orbitals often changes a share by 10 to 60% of itself, and typically moves a centre by 0.1 eV, or by 0.3 for an early metal's d and 0.7 for a metal's p."}, "notes": ["Our DFT code projects the states on free atoms' orbitals, made orthogonal by Löwdin's method, and our own script averages over energy, so counts and shares are approximate.", "A shell's centre is the mean energy of the middle 80% of its filled states, over all its element's atoms, and its marks are the means around their 10% and 90% points. Its count includes its share of the bonds, so a formally empty shell has one too.", "Energies are from the valence-band top, and states are counted down to −17 eV. A shell may have gaps between its marks, so its centre is a mean and needn't be a level. Weight in a distant band can pull a mark far out, and the centre too.", "The shares of the highest filled and the lowest empty state are means over any states that are degenerate with them. Those within 0.3 eV can differ, since a flatter band nearby can outweigh that state.", "The rest of the states lies in shells that aren't named, such as most elements' outer s, or in no orbital, as between the atoms. Most metals' empty p shells aren't projected on, so their neighbours' counts and shares take in part of that weight.", "These states are calculated without spin–orbit coupling, which would split Rb 4p.", "The remaining notes are on the crystal's structure and ground state.", "The gap in r²SCAN+rVV10 is typically 20 to 30% too narrow, by our tests."], "structure": {"cell": {"a": 9.87, "b": 10.962, "c": 7.719}, "sites": [["Rb", "2a", 0, 0, 0], ["Rb", "8f", 0.2581, 0.1918, 0.4778], ["Nb", "2b", 0.5, 0, 0.9585], ["S", "4c", 0.3097, 0, 0.1283], ["S", "4e", 0.5, 0.1652, 0.7802], ["Cl", "4d", 0, 0.2291, 0.7318]], "relaxed_in": "r²SCAN+rVV10", "starting_structure": "a calculated one from the Alexandria database"}, "values": {"filled_shells": {"Rb 4p": {"electrons_per_atom": 6.0, "centre_eV": -10.01, "lower_mark_eV": -10.3, "upper_mark_eV": -9.8}, "Nb 4d": {"electrons_per_atom": 3.8, "centre_eV": null, "lower_mark_eV": null, "upper_mark_eV": -1.7}, "S 3p": {"electrons_per_atom": 4.9, "centre_eV": -1.24, "lower_mark_eV": -2.2, "upper_mark_eV": -0.2}, "Cl 3p": {"electrons_per_atom": 5.8, "centre_eV": -1.98, "lower_mark_eV": -2.3, "upper_mark_eV": -1.6}}, "shares_within_0.3_eV_of_the_valence_band_top_percent": {"S 3p": 97, "the rest": 3}, "shares_within_0.3_eV_of_the_conduction_band_bottom_percent": {"Nb 4d": 59, "S 3p": 26, "the rest": 14}, "shares_of_the_highest_filled_state_percent": {"S 3p": 97, "the rest": 2}, "shares_of_the_lowest_empty_state_percent": {"Nb 4d": 60, "S 3p": 22, "the rest": 18}}, "ground_state": {"method": "r²SCAN+rVV10", "program": "our DFT code", "energy_above_hull_meV_per_atom": 61, "magnetic_order": "none"}, "notes_on_the_results": {"notes": ["Part of Nb 4d lies far down, among the s bands, which pull its lower mark down to −7.5 eV, and can pull its centre too, which comes out at −2.19 eV, so neither is given as a value.", "The highest energy at which Rb 4p holds most of the states is −9.70 eV, and the next band begins 7.15 eV above that."]}, "run_times": {"this_property": ["Our DFT code, r²SCAN+rVV10 single point with density of states (12 atoms, 48 k-points, 486-point k-mesh for the density of states): 62 s on 16 vCPUs (Intel Xeon)."]}}